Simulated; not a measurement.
{"formula": "Y4Ni3Ru", "space_group": "P4/mmm", "property": "orbital make-up of the electronic states", "method": {"name": "r²SCAN, with Löwdin's projections of the states", "program": "our DFT code", "known_error": "In our tests on 61 crystals, our DFT code and VASP agreed within 0.05 eV on a centre and 1 point on a share nine times in ten, but another choice of orbitals often changes a share by 10 to 60% of itself, and typically moves a centre by 0.1 eV, or by 0.3 for an early metal's d and 0.7 for a metal's p."}, "notes": ["Our DFT code projects the states on free atoms' orbitals, made orthogonal by Löwdin's method, and our own script averages over energy, so counts and shares are approximate.", "A shell's centre is the mean energy of the middle 80% of its filled states, over all its element's atoms, and its marks are the means around their 10% and 90% points. Its count includes its share of the bonds, so a formally empty shell has one too.", "Energies are from the Fermi level, and states are counted down to −12 eV, or −17 for Y 4d. A shell may have gaps between its marks, so its centre is a mean and needn't be a level. Weight in a distant band can pull a mark far out, and the centre too.", "Densities of states are of both spins, and are converged to about 5%, except beside narrow peaks and in dips. Those at the Fermi level are averaged over about 0.1 eV, so beside a steep edge they take in its tail.", "The rest of the states lies in shells that aren't named, such as most elements' outer s, or in no orbital, as between the atoms. Most metals' empty p shells aren't projected on, so their neighbours' counts and shares take in part of that weight.", "The d shell of Y is wide enough to take in part of the neighbours' states, so its weight in the filled states and at the Fermi level can be too high."], "values": {"filled_shells": {"Y 4d": {"electrons_per_atom": 2.2, "centre_eV": -2.14, "lower_mark_eV": -3.6, "upper_mark_eV": -0.6}, "Ni 3d": {"electrons_per_atom": 8.9, "centre_eV": -1.77, "lower_mark_eV": -2.5, "upper_mark_eV": -1.0}, "Ru 4d": {"electrons_per_atom": 7.5, "centre_eV": -1.76, "lower_mark_eV": -2.9, "upper_mark_eV": -0.9}}, "states_at_the_fermi_level_per_eV_per_atom": 0.48, "mean_states_per_eV_per_atom_in_ranges_from_the_fermi_level": {"−1.5 to 0 eV": 1.09, "−0.3 to 0 eV": 0.47, "0 to 0.3 eV": 0.62, "0 to 1.5 eV": 0.77}, "shares_at_the_fermi_level_percent": {"Y 4d": 42, "Ni 3d": 30, "Ru 4d": 6, "the rest": 22}, "states_at_the_fermi_level_per_eV_per_atom_of_its_element": {"Y 4d": 0.4, "Ni 3d": 0.38, "Ru 4d": 0.22}}, "structure": {"cell": {"a": 3.372, "c": 13.54}, "sites": [["Y", "2g", 0, 0, 0.1244], ["Y", "2g", 0, 0, 0.3757], ["Ni", "1c", 0.5, 0.5, 0], ["Ni", "2h", 0.5, 0.5, 0.2477], ["Ru", "1d", 0.5, 0.5, 0.5]], "relaxed_in": "r²SCAN", "starting_structure": "a calculated one from the Alexandria database"}, "ground_state": {"method": "r²SCAN", "program": "our DFT code", "energy_above_hull_meV_per_atom": 31, "magnetic_order": "none"}, "notes_on_the_results": {"notes": ["Within 1.5 eV of the Fermi level the density of states, per eV and atom and averaged over about 0.1 eV, is highest (3.70) at the lower end of that range. Within 1.5 eV of the Fermi level it is lowest (0.44) at −0.10 eV."]}, "run_times": {"this_property": ["Our DFT code, r²SCAN single point with density of states (8 atoms, 363 k-points, 1,805-point k-mesh for the density of states): 14 s on 16 vCPUs (AMD EPYC)."]}}